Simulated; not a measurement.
{"formula": "LiThAlSi2", "space_group": "I-4m2", "property": "band gap", "method": {"name": "HSE06, without phonons or spin–orbit coupling", "program": "dft", "known_error": "In our tests HSE06 closed several narrow gaps, of up to 0.3 eV, and an optical one of 0.75 eV. A zero can also be false where the real crystal has a lower symmetry."}, "structure": {"cell": {"a": 4.083, "c": 11.083}, "sites": [["Li", "2a", 0, 0, 0], ["Th", "2c", 0, 0.5, 0.25], ["Al", "2b", 0, 0, 0.5], ["Si", "4f", 0, 0.5, 0.6401]], "relaxed_in": "r²SCAN", "starting_structure": "a calculated one from the Alexandria database"}, "values": {"band_gap_eV": 0.0, "band_gap_with_spin_orbit_eV": null}, "ground_state": {"method": "r²SCAN", "program": "dft", "energy_above_hull_meV_per_atom": 0, "band_gap_eV": 0.0, "band_gap_with_spin_orbit_eV": 0.0, "magnetic_order": "none"}, "notes_on_the_results": {"notes": ["HSE06 with spin–orbit coupling wasn't run, since so plain a metal would have no gap with it either."]}, "run_times": {"this_property": ["HSE06 single point with band energies (5 atoms, 147 k-points, bands at 5 k-points): 17 s on 16 vCPUs (Intel Xeon)."]}}